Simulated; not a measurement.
{"material": "amorphous SiO₂/largely crystalline HfO₂ with an oxide layer of In, at 10.9×10¹⁴ cations/cm²", "family": "thinner and thicker dipole layers between amorphous silica and largely crystalline hafnia", "design": {"dopant": "In", "codopant": null, "share": 50, "cations": 12}, "added_cations_1e14_per_cm2": {"In": 10.88}, "method": "Learned potentials made this structure. NEP89 quenched the two films, and PET-MAD relaxed them, and then, with every mass set to 25 u, melted the middle of the stack at 5000 K, held it at 3200 K for 4.5 ps, cooled it to 1400 K in 9 ps and then to 100 K, and relaxed it. r²SCAN at 500 eV (PAW, Γ point, dipole correction) then relaxed it for up to 12 steps, towards 0.12 eV/Å. Atoms tagged 0 stayed where the potentials put them, and those tagged 2 moved as one body. The undoped stacks' and crystalline oxides' values were calculated beforehand in the DFT code, with the same PAW files. A threshold shift is the vacuum step of a blank, which is the same stack with a layer of HfO₂, less this stack's. The blank's layer has as many cations as this one. What HSE06 adds to the blank is taken from a blank with eight. No cell was tested for whether bonds still join the silica to the hafnia.", "check_against_measurements": "At this dose the method failed its check. With La, Al and Y, mean shifts from the blank were 0.37 V off, where predicting no shift gives 0.29, though the three came out in the measured order. From the stack with no layer, which wasn't the check's zero, they were 0.20 V off. The measured values were interpolated or scaled from other doses, and the other elements and quantities are unchecked at this one. No measured shift was compared for In.", "limits": "There is no silicon channel, gate metal or fixed charge, and the layer was put at the interface by hand. The potentials have no explicit long-range electrostatics. PET-MAD's energies favour large dipoles more than r²SCAN's do, so it probably exaggerates differences between layers. The slab's free faces can set its gap. The melt's height is fixed by an assumed volume for each oxide, which the added thickness mostly repeats.", "note": "This is one small glass. Its step scatters from glass to glass by 0.6 to 1.2 V, depending on the layer, so only the mean of many is a prediction. A state's shares are as the DFT code divides it among the atoms, and another division would give other shares.", "zero_of_the_shifts": "The blank only adds HfO₂ to HfO₂, which should shift nothing, yet its vacuum step lies 0.41 ± 0.05 V from that of the stack with no layer, for an unknown cause. So the zero of these shifts is unsure by about that much, and those from the blank were mostly more negative than the measured ones. This layer's mean shift is negative from the blank and positive from the stack with no layer, so the calculation doesn't show which way it moves a threshold.", "threshold_shift_of_all_cells_V": {"mean": -0.212, "standard_error": 0.07, "cells": 126, "mean_from_the_stack_with_no_layer": 0.197}, "r2SCAN": {"vacuum_step_hafnia_less_silica_eV": -1.921, "slab_gap_eV": 2.36, "highest_filled_state_shares": {"O": 0.96, "Si": 0.02, "Hf": 0.0, "In": 0.02}, "lowest_empty_state_shares": {"O": 0.56, "Si": 0.01, "Hf": 0.07, "In": 0.36}, "threshold_shift_V": -0.024, "largest_force_left_eV_per_angstrom": 0.102, "dopants": {"In": {"effective_coordination_number": 4.9, "oxygen_bond_angstrom": 2.141, "share_of_its_oxygens_on_Si": 0.18, "share_of_its_oxygens_on_Hf": 0.87}}, "Si_O_Si_bridges": 43, "oxygens_on_one_Si": 10, "O_O_bonds": 0}, "structure_from_the_learned_potentials": {"cell_angstrom": [10.5, 10.5, 30.0], "elements": "O O O O O Si Si O O O O O O O Si O O Si O O O Si Si Si Si O O Si O O O Si O Si O O O O O O O Si O O O Si O Si O O Si Si O O Si O Si O O Si Si O O O Si O Si O O Si O Si Hf Hf Hf Hf Hf O O O O Hf O O Hf O Hf Hf Hf O O O O Hf O Hf O O O O O O O O O O O O O O O Hf Hf O Hf O Hf O O O Hf O Hf O O O O Hf O Hf O Hf Hf Hf O O O O O O O O O Hf O O O In In O O In O O O O In O In In O In O In O In In O O O In In O O", "tags": "111011110011111000011110100010110000011011011000010000010010110001100001212121212122212122111222111222212211211212212212111122111111212212212211111111111111111111111111111111", "positions_angstrom": [[4.888, 10.002, 10.987], [2.285, 8.069, 10.466], [1.982, 4.854, 10.056], [6.349, 4.383, 5.663], [7.044, 9.024, 9.124], [1.491, 8.168, 11.866], [1.421, 5.176, 11.588], [5.006, 6.578, 11.796], [3.03, 7.819, 6.015], [0.044, 4.913, 8.394], [10.371, 0.307, 9.801], [8.103, 3.022, 12.086], [8.401, 10.149, 11.377], [7.433, 8.463, 15.367], [2.569, 2.432, 15.445], [4.617, 9.996, 6.184], [5.6, 1.878, 5.669], [1.66, 4.864, 8.45], [2.139, 3.711, 7.418], [5.638, 10.197, 13.813], [7.254, 7.8, 11.411], [6.712, 3.625, 11.471], [2.487, 9.144, 9.285], [7.954, 4.515, 5.927], [6.348, 6.502, 10.904], [3.749, 8.804, 8.364], [10.024, 2.492, 7.349], [2.183, 3.877, 5.797], [6.433, 2.952, 10.0], [4.959, 3.397, 7.743], [0.839, 8.801, 15.112], [9.593, 3.021, 11.414], [3.728, 3.622, 5.367], [8.817, 10.15, 6.064], [9.662, 0.844, 5.332], [1.021, 2.878, 5.201], [1.15, 9.013, 8.362], [5.453, 3.585, 12.525], [6.27, 6.574, 9.278], [2.187, 6.271, 7.855], [0.152, 4.168, 11.842], [3.78, 0.693, 10.897], [5.723, 0.973, 8.142], [9.434, 8.422, 9.784], [0.44, 9.472, 12.09], [6.803, 7.678, 8.214], [1.872, 5.429, 5.388], [10.202, 9.527, 8.846], [5.679, 7.827, 7.045], [2.527, 0.068, 10.033], [5.149, 3.364, 6.115], [10.038, 2.383, 5.721], [9.385, 9.998, 7.565], [8.171, 4.303, 7.543], [5.798, 0.552, 6.56], [4.125, 1.977, 9.936], [9.48, 3.697, 8.291], [8.848, 3.365, 5.181], [10.201, 1.584, 11.97], [4.233, 8.568, 6.85], [7.989, 8.883, 10.443], [9.33, 3.108, 9.798], [7.244, 10.468, 6.18], [8.555, 5.945, 5.411], [9.135, 7.288, 6.13], [3.419, 1.217, 12.374], [5.332, 2.344, 8.955], [8.223, 7.359, 7.489], [0.26, 7.228, 6.308], [1.817, 6.752, 6.343], [8.934, 8.699, 5.329], [9.981, 0.117, 11.352], [0.767, 1.25, 24.382], [4.558, 4.802, 20.687], [3.361, 3.001, 23.298], [5.112, 8.071, 20.666], [8.61, 6.5, 23.274], [0.303, 0.413, 16.742], [2.245, 4.749, 23.002], [9.281, 9.19, 18.469], [7.49, 4.751, 22.99], [10.423, 2.118, 17.562], [4.732, 3.005, 24.771], [7.174, 9.995, 24.808], [6.026, 1.249, 24.394], [0.975, 1.754, 19.32], [3.362, 6.502, 23.295], [7.148, 10.438, 15.08], [8.608, 10.0, 23.273], [1.919, 2.998, 24.819], [3.49, 4.935, 18.865], [8.688, 9.967, 21.048], [7.978, 5.854, 16.639], [6.027, 4.75, 24.391], [9.976, 3.0, 24.749], [0.771, 4.748, 24.384], [6.548, 3.24, 17.844], [7.144, 5.163, 11.237], [1.261, 2.086, 14.587], [4.772, 1.257, 22.812], [4.772, 8.251, 22.811], [7.175, 6.5, 24.805], [1.917, 6.501, 24.811], [6.499, 0.879, 19.914], [7.491, 8.25, 22.987], [10.019, 1.254, 22.793], [3.584, 6.592, 21.278], [5.815, 3.272, 20.699], [10.019, 8.254, 22.795], [5.479, 6.764, 17.397], [6.155, 5.033, 14.766], [6.028, 8.248, 24.389], [7.385, 2.836, 19.529], [7.175, 3.002, 24.807], [0.771, 8.251, 24.382], [0.67, 6.72, 20.703], [3.36, 10.004, 23.294], [4.731, 10.004, 24.766], [4.861, 7.32, 14.24], [1.916, 10.001, 24.815], [4.337, 5.164, 13.695], [8.629, 6.538, 21.246], [6.382, 6.87, 15.619], [6.739, 8.5, 19.552], [9.978, 6.502, 24.749], [4.731, 6.502, 24.771], [3.214, 3.086, 20.968], [7.543, 10.17, 18.762], [1.995, 2.893, 16.959], [3.409, 6.671, 17.581], [5.897, 6.195, 20.255], [9.852, 5.028, 20.546], [8.608, 3.001, 23.275], [2.442, 3.108, 18.988], [2.243, 1.253, 22.999], [10.019, 4.749, 22.797], [0.558, 4.248, 18.942], [2.246, 8.254, 23.001], [4.769, 4.755, 22.812], [0.71, 9.525, 20.37], [9.975, 10.006, 24.748], [7.49, 1.25, 22.996], [3.735, 7.991, 19.208], [9.632, 8.168, 20.41], [6.366, 10.378, 17.128], [3.754, 1.485, 18.719], [9.37, 6.745, 18.89], [2.167, 8.162, 20.643], [7.266, 6.369, 18.662], [1.233, 6.917, 17.38], [8.814, 1.451, 18.684], [7.276, 3.679, 15.996], [8.272, 4.621, 19.334], [8.899, 0.322, 14.429], [3.637, 3.44, 14.695], [9.054, 2.971, 21.075], [2.731, 7.922, 14.929], [3.524, 1.092, 15.582], [4.626, 1.306, 20.652], [0.333, 8.831, 17.143], [3.358, 8.73, 16.773], [4.858, 1.768, 13.733], [3.828, 9.822, 21.145], [10.052, 5.461, 17.377], [0.801, 6.696, 11.926], [10.132, 0.988, 20.677], [0.39, 0.264, 14.527], [3.282, 6.004, 15.655], [6.539, 1.964, 15.032], [2.694, 8.434, 12.942], [4.232, 0.086, 17.226], [4.889, 8.665, 12.525], [2.659, 5.062, 12.622], [9.453, 3.561, 16.552]]}, "structure_after_r2SCAN": {"cell_angstrom": [10.5, 10.5, 30.0], "elements": "O O O O O Si Si O O O O O O O Si O O Si O O O Si Si Si Si O O Si O O O Si O Si O O O O O O O Si O O O Si O Si O O Si Si O O Si O Si O O Si Si O O O Si O Si O O Si O Si Hf Hf Hf Hf Hf O O O O Hf O O Hf O Hf Hf Hf O O O O Hf O Hf O O O O O O O O O O O O O O O Hf Hf O Hf O Hf O O O Hf O Hf O O O O Hf O Hf O Hf Hf Hf O O O O O O O O O Hf O O O In In O O In O O O O In O In In O In O In O In In O O O In In O O", "tags": "111011110011111000011110100010110000011011011000010000010010110001100001212121212122212122111222111222212211211212212212111122111111212212212211111111111111111111111111111111", "positions_angstrom": [[4.877, 9.914, 10.896], [2.281, 8.056, 10.436], [1.984, 4.836, 10.052], [6.349, 4.383, 5.663], [7.041, 9.012, 9.137], [1.505, 8.138, 11.838], [1.416, 5.157, 11.57], [5.026, 6.46, 11.702], [3.03, 7.819, 6.015], [0.044, 4.913, 8.394], [10.364, 0.296, 9.807], [8.128, 2.967, 12.069], [8.408, 10.111, 11.39], [7.534, 8.255, 15.122], [2.646, 2.211, 15.284], [4.617, 9.996, 6.184], [5.6, 1.878, 5.669], [1.66, 4.864, 8.45], [2.139, 3.711, 7.418], [5.745, 10.03, 13.648], [7.262, 7.745, 11.388], [6.768, 3.571, 11.401], [2.485, 9.143, 9.267], [7.954, 4.515, 5.927], [6.393, 6.427, 10.856], [3.749, 8.804, 8.364], [10.024, 2.492, 7.349], [2.183, 3.877, 5.797], [6.5, 2.923, 9.927], [4.959, 3.397, 7.743], [0.859, 8.496, 14.961], [9.618, 2.992, 11.4], [3.728, 3.622, 5.367], [8.817, 10.15, 6.064], [9.662, 0.844, 5.332], [1.021, 2.878, 5.201], [1.15, 9.013, 8.362], [5.477, 3.474, 12.399], [6.306, 6.531, 9.241], [2.187, 6.271, 7.855], [0.148, 4.157, 11.85], [3.801, 0.633, 10.852], [5.723, 0.973, 8.142], [9.444, 8.409, 9.786], [0.47, 9.464, 12.093], [6.803, 7.678, 8.214], [1.872, 5.429, 5.388], [10.202, 9.527, 8.846], [5.679, 7.827, 7.045], [2.52, 0.072, 9.996], [5.149, 3.364, 6.115], [10.038, 2.383, 5.721], [9.385, 9.998, 7.565], [8.171, 4.303, 7.543], [5.798, 0.552, 6.56], [4.168, 1.956, 9.957], [9.48, 3.697, 8.291], [8.848, 3.365, 5.181], [10.227, 1.567, 11.955], [4.233, 8.568, 6.85], [7.996, 8.852, 10.442], [9.35, 3.094, 9.793], [7.244, 10.468, 6.18], [8.555, 5.945, 5.411], [9.135, 7.288, 6.13], [3.446, 1.092, 12.348], [5.34, 2.339, 8.94], [8.223, 7.359, 7.489], [0.26, 7.228, 6.308], [1.817, 6.752, 6.343], [8.934, 8.699, 5.329], [9.979, 0.102, 11.353], [0.774, 0.981, 24.174], [4.596, 4.54, 20.488], [3.368, 2.731, 23.089], [5.142, 7.804, 20.476], [8.616, 6.231, 23.065], [0.445, 0.134, 16.608], [2.252, 4.48, 22.793], [9.305, 8.887, 18.268], [7.497, 4.482, 22.781], [10.482, 1.857, 17.348], [4.739, 2.735, 24.562], [7.181, 9.725, 24.599], [6.033, 0.98, 24.185], [1.008, 1.508, 19.123], [3.369, 6.233, 23.086], [7.248, 10.233, 14.922], [8.614, 9.731, 23.064], [1.925, 2.729, 24.61], [3.537, 4.673, 18.678], [8.71, 9.701, 20.834], [8.06, 5.64, 16.459], [6.033, 4.481, 24.182], [9.983, 2.731, 24.54], [0.778, 4.478, 24.175], [6.597, 3.01, 17.61], [7.222, 5.111, 11.197], [1.317, 1.843, 14.472], [4.778, 0.987, 22.603], [4.779, 7.981, 22.602], [7.182, 6.231, 24.596], [1.924, 6.231, 24.602], [6.527, 0.612, 19.708], [7.498, 7.98, 22.778], [10.025, 0.984, 22.584], [3.608, 6.326, 21.07], [5.844, 3.005, 20.461], [10.026, 7.985, 22.586], [5.54, 6.534, 17.209], [6.244, 4.864, 14.586], [6.035, 7.978, 24.18], [7.415, 2.574, 19.288], [7.181, 2.732, 24.598], [0.777, 7.982, 24.173], [0.703, 6.461, 20.548], [3.366, 9.734, 23.085], [4.737, 9.734, 24.557], [4.903, 7.153, 14.14], [1.923, 9.732, 24.606], [4.384, 4.999, 13.584], [8.64, 6.274, 21.04], [6.477, 6.684, 15.441], [6.773, 8.23, 19.366], [9.984, 6.232, 24.54], [4.738, 6.233, 24.562], [3.244, 2.829, 20.786], [7.592, 9.901, 18.58], [2.062, 2.674, 16.791], [3.484, 6.393, 17.415], [5.928, 5.931, 20.061], [9.881, 4.758, 20.338], [8.615, 2.732, 23.066], [2.488, 2.841, 18.8], [2.25, 0.983, 22.79], [10.026, 4.479, 22.588], [0.584, 3.988, 18.753], [2.253, 7.985, 22.792], [4.776, 4.486, 22.602], [0.738, 9.263, 20.159], [9.982, 9.737, 24.539], [7.497, 0.98, 22.787], [3.782, 7.737, 19.015], [9.667, 7.89, 20.221], [6.433, 10.112, 16.939], [3.787, 1.226, 18.53], [9.451, 6.449, 18.724], [2.203, 7.905, 20.429], [7.322, 6.129, 18.483], [1.315, 6.656, 17.206], [8.852, 1.181, 18.449], [7.384, 3.492, 15.783], [8.275, 4.371, 19.164], [9.024, 0.165, 14.374], [3.69, 3.242, 14.546], [9.08, 2.694, 20.861], [2.766, 7.659, 14.799], [3.625, 0.891, 15.422], [4.657, 1.037, 20.45], [0.411, 8.57, 16.998], [3.394, 8.49, 16.616], [4.967, 1.606, 13.612], [3.837, 9.554, 20.944], [10.136, 5.217, 17.169], [0.802, 6.677, 11.908], [10.162, 0.72, 20.465], [0.522, -0.016, 14.378], [3.344, 5.747, 15.496], [6.642, 1.77, 14.864], [2.728, 8.397, 12.889], [4.289, -0.172, 17.042], [4.9, 8.546, 12.421], [2.651, 5.04, 12.601], [9.532, 3.324, 16.352]]}, "run_times": ["melt and quench of 2 cells with the learned potential PET-MAD, 64 runs (174 atoms): 3,226 to 5,689 s each on 4 vCPUs (AMD EPYC, Intel Xeon).", "r²SCAN relaxation, 127 runs (174 atoms): 132 to 1,174 s each on 16 vCPUs (AMD EPYC, Intel Xeon).", "HSE06 single point, 4 runs (174 atoms): 539 to 1,012 s each on 16 vCPUs (AMD EPYC, Intel Xeon)."]}